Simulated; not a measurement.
{"material": "amorphous SiO₂/largely crystalline HfO₂ with an oxide layer of 50% Al and 50% Be, at 3.6×10¹⁴ cations/cm²", "family": "thinner and thicker dipole layers between amorphous silica and largely crystalline hafnia", "design": {"dopant": "Be", "codopant": "Al", "share": 50, "cations": 4}, "added_cations_1e14_per_cm2": {"Al": 1.81, "Be": 1.81}, "method": "Learned potentials made this structure. NEP89 quenched the two films, and PET-MAD relaxed them, and then, with every mass set to 25 u, melted the middle of the stack at 5000 K, held it at 3200 K for 4.5 ps, cooled it to 1400 K in 9 ps and then to 100 K, and relaxed it. r²SCAN at 500 eV (PAW, Γ point, dipole correction) then relaxed it for up to 12 steps, towards 0.12 eV/Å. Atoms tagged 0 stayed where the potentials put them, and those tagged 2 moved as one body. The undoped stacks' and crystalline oxides' values were calculated beforehand in the DFT code, with the same PAW files. A threshold shift is the vacuum step of a blank, which is the same stack with a layer of HfO₂, less this stack's. The blank's layer has as many cations as this one. What HSE06 adds to the blank is taken from a blank with eight. No cell was tested for whether bonds still join the silica to the hafnia.", "check_against_measurements": "At this dose the method failed its check. With La, Al and Y, mean shifts from the blank were 0.165 V off, where predicting no shift gives 0.166, though the three came out in the measured order. From the stack with no layer, which wasn't the check's zero, they were 0.05 V off. The measured values were interpolated or scaled from other doses, and the other elements and quantities are unchecked at this one. Measured with Al alone, in other stacks: +40 mV for each 10¹⁴/cm² (Suarez-Segovia et al., IEEE Electron Device Letters), and +0.12 V for 0.56 nm of its oxide (Zheng et al., IEEE Transactions on Electron Devices, 2022). No measured shift was compared for Be.", "limits": "There is no silicon channel, gate metal or fixed charge, and the layer was put at the interface by hand. The potentials have no explicit long-range electrostatics. PET-MAD's energies favour large dipoles more than r²SCAN's do, so it probably exaggerates differences between layers. The slab's free faces can set its gap. The melt's height is fixed by an assumed volume for each oxide, which the added thickness mostly repeats.", "note": "This is one small glass. Its step scatters from glass to glass by 0.6 to 1.2 V, depending on the layer, so only the mean of many is a prediction. A state's shares are as the DFT code divides it among the atoms, and another division would give other shares.", "zero_of_the_shifts": "The blank only adds HfO₂ to HfO₂, which should shift nothing, yet its vacuum step lies 0.21 ± 0.05 V from that of the stack with no layer, for an unknown cause. So the zero of these shifts is unsure by about that much, and those from the blank were mostly more negative than the measured ones.", "threshold_shift_of_all_cells_V": {"mean": 0.135, "standard_error": 0.071, "cells": 126, "mean_from_the_stack_with_no_layer": 0.341}, "r2SCAN": {"vacuum_step_hafnia_less_silica_eV": -2.406, "slab_gap_eV": 3.296, "highest_filled_state_shares": {"O": 0.95, "Si": 0.03, "Hf": 0.0, "Al": 0.0, "Be": 0.02}, "lowest_empty_state_shares": {"O": 0.42, "Si": 0.01, "Hf": 0.57, "Al": 0.0, "Be": 0.0}, "threshold_shift_V": 0.524, "largest_force_left_eV_per_angstrom": 0.107, "dopants": {"Al": {"effective_coordination_number": 3.83, "oxygen_bond_angstrom": 1.758, "share_of_its_oxygens_on_Si": 0.88, "share_of_its_oxygens_on_Hf": 0.38}, "Be": {"effective_coordination_number": 2.97, "oxygen_bond_angstrom": 1.562, "share_of_its_oxygens_on_Si": 0.67, "share_of_its_oxygens_on_Hf": 0.67}}, "Si_O_Si_bridges": 37, "oxygens_on_one_Si": 22, "O_O_bonds": 0}, "structure_from_the_learned_potentials": {"cell_angstrom": [10.5, 10.5, 27.0], "elements": "O O Si O O O O Si O O O Si O O O Si O Si Si O O O O O O O Si O Si Si O O O Si O O Si O Si O Si O O O O Si O O Si O Si O O O O Si O O Si O O Si Si O O Si Si O Si Si O O O Hf O Hf O Hf Hf Hf Hf Hf O O O O O Hf O O O O O O O Hf O Hf O Hf O Hf O O Hf O Hf O Hf O O O Hf O O O O Hf O O O O O Hf O Hf Hf O O O Hf O Hf O O O O Hf O Hf O O O O O Al O Al Be Be O O O", "tags": "011101100111100111110100110110010101000001100110000011000111101100001101111222121222221211121211222122211122121111222122121211211211111122222121111111111", "positions_angstrom": [[8.967, 6.445, 8.061], [9.576, 10.332, 16.049], [4.255, 0.296, 14.597], [4.972, 6.68, 9.69], [9.405, 0.626, 7.947], [0.335, 10.272, 13.816], [9.188, 5.006, 10.176], [9.169, 3.607, 6.192], [5.308, 5.463, 5.233], [5.455, 3.708, 13.702], [8.816, 10.367, 10.542], [7.535, 9.447, 10.922], [2.591, 6.142, 10.996], [7.286, 8.563, 7.825], [1.901, 3.538, 7.474], [0.756, 2.034, 10.779], [5.252, 2.477, 10.945], [2.032, 4.302, 8.886], [9.838, 10.334, 9.291], [2.858, 9.377, 9.544], [4.008, 9.13, 7.314], [3.643, 4.644, 8.973], [6.119, 5.39, 7.666], [0.86, 5.498, 8.734], [6.308, 10.42, 10.516], [8.198, 0.89, 14.127], [3.455, 10.267, 8.309], [5.963, 6.87, 16.417], [3.176, 9.375, 11.129], [6.698, 5.622, 6.114], [3.082, 10.198, 5.152], [0.612, 0.695, 9.826], [2.336, 0.606, 7.485], [8.978, 3.985, 11.416], [7.866, 4.524, 5.767], [1.453, 1.604, 12.139], [9.377, 0.523, 6.32], [7.292, 7.122, 5.758], [1.704, 3.716, 5.871], [3.676, 7.601, 5.018], [1.979, 0.696, 5.89], [1.821, 9.302, 12.048], [7.474, 9.1, 12.476], [3.804, 6.419, 7.198], [4.608, 0.813, 8.832], [7.426, 7.35, 15.74], [9.746, 2.612, 11.051], [8.884, 2.026, 5.868], [8.414, 7.812, 8.735], [9.402, 3.874, 7.777], [4.685, 5.792, 8.389], [0.396, 0.261, 5.743], [1.598, 3.248, 10.046], [2.464, 4.68, 13.228], [2.661, 4.949, 5.308], [9.754, 5.168, 8.682], [0.123, 4.007, 5.51], [9.689, 4.648, 12.731], [10.478, 2.987, 16.264], [4.905, 5.529, 12.094], [7.708, 7.971, 10.195], [7.172, 8.71, 6.191], [9.753, 0.669, 14.618], [5.441, 3.857, 16.308], [8.358, 9.813, 5.822], [4.127, 9.036, 5.697], [3.829, 6.07, 5.615], [2.122, 2.226, 5.315], [4.123, 6.591, 11.077], [5.07, 0.969, 10.424], [5.762, 9.239, 5.525], [9.801, 8.751, 8.829], [3.776, 6.686, 17.834], [3.939, 5.232, 14.172], [1.946, 8.714, 16.134], [3.856, 9.423, 20.447], [0.355, 5.541, 21.927], [2.104, 1.586, 21.55], [2.106, 5.511, 17.847], [7.352, 4.179, 20.457], [5.503, 5.33, 17.74], [2.105, 6.838, 21.555], [9.095, 5.589, 19.975], [7.357, 7.986, 21.982], [9.092, 0.338, 19.964], [0.354, 7.984, 21.978], [0.393, 4.414, 18.385], [0.354, 4.175, 20.452], [7.339, 9.841, 18.317], [8.608, 7.279, 16.949], [6.813, 1.35, 16.645], [5.607, 8.308, 20.166], [4.125, 9.27, 18.228], [2.103, 5.588, 19.972], [7.978, 6.291, 14.642], [5.49, 0.208, 17.831], [7.352, 2.734, 21.98], [7.354, 9.424, 20.447], [9.101, 3.062, 20.163], [0.03, 8.504, 16.755], [9.104, 8.308, 20.163], [0.353, 9.424, 20.449], [7.349, 0.292, 21.921], [9.417, 2.401, 17.338], [3.836, 8.184, 16.522], [10.465, 9.751, 18.301], [9.1, 1.588, 21.549], [5.603, 3.062, 20.166], [3.466, 2.906, 16.759], [5.606, 5.59, 19.974], [3.782, 4.245, 18.353], [10.039, 4.606, 15.942], [9.286, 5.516, 17.877], [3.936, 0.278, 11.393], [3.856, 0.289, 21.92], [2.106, 3.059, 20.161], [0.355, 2.732, 21.973], [8.904, 0.54, 17.871], [5.602, 0.339, 19.962], [3.855, 7.983, 21.978], [7.408, 4.784, 18.185], [2.105, 8.309, 20.163], [5.716, 0.536, 13.86], [5.606, 6.838, 21.56], [4.129, 8.136, 11.63], [1.646, 8.363, 13.921], [5.602, 1.584, 21.55], [3.442, 7.257, 14.553], [4.74, 9.901, 15.882], [0.346, 0.291, 21.92], [6.259, 2.327, 14.99], [4.196, 1.848, 15.152], [9.883, 5.843, 14.203], [0.932, 6.689, 13.027], [7.222, 8.832, 15.22], [10.382, 7.772, 14.878], [7.351, 5.542, 21.938], [9.103, 6.839, 21.559], [3.851, 2.731, 21.98], [3.854, 4.175, 20.454], [2.101, 0.336, 19.967], [4.162, 1.611, 17.977], [3.854, 5.541, 21.929], [10.272, 2.185, 14.87], [0.542, 6.815, 17.72], [7.172, 9.945, 13.893], [7.439, 3.856, 11.763], [5.74, 3.848, 11.919], [1.548, 0.292, 12.831], [1.845, 5.704, 12.228], [1.51, 2.732, 16.694], [2.92, 4.9, 16.008], [2.911, 10.27, 13.982]]}, "structure_after_r2SCAN": {"cell_angstrom": [10.5, 10.5, 27.0], "elements": "O O Si O O O O Si O O O Si O O O Si O Si Si O O O O O O O Si O Si Si O O O Si O O Si O Si O Si O O O O Si O O Si O Si O O O O Si O O Si O O Si Si O O Si Si O Si Si O O O Hf O Hf O Hf Hf Hf Hf Hf O O O O O Hf O O O O O O O Hf O Hf O Hf O Hf O O Hf O Hf O Hf O O O Hf O O O O Hf O O O O O Hf O Hf Hf O O O Hf O Hf O O O O Hf O Hf O O O O O Al O Al Be Be O O O", "tags": "011101100111100111110100110110010101000001100110000011000111101100001101111222121222221211121211222122211122121111222122121211211211111122222121111111111", "positions_angstrom": [[8.967, 6.445, 8.061], [9.656, 10.33, 16.084], [4.324, 0.274, 14.627], [4.991, 6.674, 9.692], [9.405, 0.626, 7.947], [0.397, 10.266, 13.836], [9.224, 4.991, 10.191], [9.169, 3.607, 6.192], [5.308, 5.463, 5.233], [5.551, 3.691, 13.731], [8.838, 10.359, 10.551], [7.554, 9.443, 10.918], [2.654, 6.11, 11.062], [7.286, 8.563, 7.825], [1.901, 3.538, 7.474], [0.795, 2.018, 10.779], [5.278, 2.461, 10.956], [2.03, 4.302, 8.88], [9.846, 10.334, 9.284], [2.879, 9.376, 9.56], [4.008, 9.13, 7.314], [3.638, 4.653, 8.982], [6.119, 5.39, 7.666], [0.86, 5.498, 8.734], [6.331, 10.411, 10.495], [8.272, 0.88, 14.161], [3.455, 10.267, 8.309], [6.017, 6.862, 16.443], [3.225, 9.358, 11.135], [6.698, 5.622, 6.114], [3.082, 10.198, 5.152], [0.628, 0.683, 9.828], [2.336, 0.606, 7.485], [9.016, 3.967, 11.424], [7.866, 4.524, 5.767], [1.514, 1.573, 12.126], [9.377, 0.523, 6.32], [7.292, 7.122, 5.758], [1.704, 3.716, 5.871], [3.676, 7.601, 5.018], [1.979, 0.696, 5.89], [1.879, 9.281, 12.077], [7.492, 9.101, 12.477], [3.804, 6.419, 7.198], [4.608, 0.813, 8.832], [7.482, 7.341, 15.773], [9.795, 2.597, 11.099], [8.884, 2.026, 5.868], [8.414, 7.812, 8.735], [9.402, 3.874, 7.777], [4.685, 5.792, 8.389], [0.396, 0.261, 5.743], [1.616, 3.244, 10.048], [2.595, 4.61, 13.27], [2.661, 4.949, 5.308], [9.754, 5.168, 8.682], [0.123, 4.007, 5.51], [9.693, 4.635, 12.766], [10.553, 2.985, 16.301], [4.989, 5.524, 12.112], [7.72, 7.966, 10.201], [7.172, 8.71, 6.191], [9.827, 0.662, 14.649], [5.516, 3.832, 16.342], [8.358, 9.813, 5.822], [4.127, 9.036, 5.697], [3.829, 6.07, 5.615], [2.122, 2.226, 5.315], [4.182, 6.575, 11.098], [5.095, 0.959, 10.415], [5.762, 9.239, 5.525], [9.801, 8.752, 8.828], [3.805, 6.68, 17.865], [4.048, 5.228, 14.198], [2.001, 8.682, 16.154], [3.905, 9.417, 20.481], [0.404, 5.536, 21.961], [2.152, 1.581, 21.585], [2.156, 5.473, 17.863], [7.401, 4.173, 20.491], [5.55, 5.318, 17.753], [2.154, 6.833, 21.589], [9.144, 5.583, 20.01], [7.406, 7.981, 22.016], [9.141, 0.333, 19.998], [0.403, 7.979, 22.012], [0.43, 4.405, 18.427], [0.403, 4.17, 20.487], [7.394, 9.833, 18.362], [8.654, 7.274, 16.987], [6.884, 1.354, 16.69], [5.656, 8.303, 20.201], [4.191, 9.255, 18.262], [2.152, 5.582, 20.006], [8.028, 6.256, 14.698], [5.548, 0.192, 17.854], [7.401, 2.728, 22.014], [7.403, 9.419, 20.482], [9.15, 3.057, 20.198], [0.087, 8.481, 16.776], [9.152, 8.303, 20.198], [0.402, 9.418, 20.483], [7.398, 0.286, 21.956], [9.493, 2.384, 17.367], [3.892, 8.169, 16.549], [10.506, 9.715, 18.336], [9.149, 1.582, 21.584], [5.651, 3.056, 20.2], [3.554, 2.886, 16.79], [5.654, 5.585, 20.008], [3.842, 4.23, 18.386], [10.103, 4.593, 15.967], [9.333, 5.504, 17.903], [3.985, 0.258, 11.411], [3.905, 0.283, 21.954], [2.155, 3.054, 20.195], [0.403, 2.726, 22.007], [8.958, 0.524, 17.9], [5.65, 0.334, 19.996], [3.904, 7.978, 22.012], [7.452, 4.785, 18.225], [2.153, 8.303, 20.197], [5.786, 0.514, 13.9], [5.655, 6.832, 21.594], [4.177, 8.123, 11.641], [1.714, 8.336, 13.948], [5.651, 1.579, 21.584], [3.525, 7.248, 14.576], [4.803, 9.891, 15.924], [0.395, 0.286, 21.954], [6.333, 2.307, 15.014], [4.267, 1.824, 15.185], [9.933, 5.828, 14.222], [1.052, 6.611, 13.125], [7.297, 8.824, 15.241], [10.42, 7.77, 14.892], [7.4, 5.536, 21.972], [9.152, 6.834, 21.594], [3.9, 2.726, 22.014], [3.903, 4.17, 20.488], [2.15, 0.331, 20.002], [4.238, 1.603, 18.019], [3.903, 5.536, 21.963], [10.369, 2.166, 14.914], [0.594, 6.787, 17.733], [7.245, 9.935, 13.907], [7.477, 3.811, 11.755], [5.785, 3.823, 11.927], [1.58, 0.261, 12.822], [1.946, 5.632, 12.293], [1.589, 2.786, 16.751], [3.035, 4.895, 16.038], [2.979, 10.234, 14.029]]}, "run_times": ["melt and quench of 2 cells with the learned potential PET-MAD, 64 runs (153 atoms): 2,022 to 5,559 s each on 4 vCPUs (AMD EPYC, Intel Xeon).", "r²SCAN relaxation, 128 runs (153 atoms): 87 to 717 s each on 16 vCPUs (AMD EPYC, Intel Xeon).", "HSE06 single point, 4 runs (153 atoms): 352 to 826 s each on 16 vCPUs (AMD EPYC, Intel Xeon)."]}